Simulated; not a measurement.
{"formula": "SrMgGe", "space_group": "Pnma", "property": "quasiparticle band gap", "method": {"name": "G₀W₀ from r²SCAN, without phonons or spin–orbit coupling, but for the values that name the coupling", "program": "dft", "known_error": "In our tests on 44 semiconductors without heavy atoms, none an oxide, G₀W₀ from r²SCAN missed the measured band gap by 0.15 eV on average, and was more often too wide."}, "notes": ["For the gap with spin–orbit coupling, each band edge is moved as the coupling moves it in r²SCAN.", "The DFT code gives the quasiparticle levels, and our own scripts extrapolate them in plane waves and k-points and interpolate them onto a denser mesh of k-points.", "The remaining notes are on the crystal's structure and ground state.", "A real form can lie above another if it is made at high pressure or temperature. DFT can also misrank two forms, as r²SCAN puts rutile above anatase, and hcp Co above bcc."], "caution": "The crystal's structure or ground state is in some doubt; see the notes after the results.", "values": {"band_gap_eV": 0.55, "gap_type": "direct", "valence_top_at": "Γ", "conduction_bottom_at": "Γ", "least_direct_gap_eV": 0.55, "numerical_error_eV": 0.06, "quasiparticle_weight_at_valence_top": 0.75, "quasiparticle_weight_at_conduction_bottom": 0.76, "gap_between_the_same_states_in_r²SCAN_eV": 0.33, "gap_between_the_same_states_with_bare_exchange_eV": 3.9, "band_gap_with_spin_orbit_eV": 0.5, "least_direct_gap_with_spin_orbit_eV": 0.5}, "structure": {"cell": {"a": 7.842, "b": 4.605, "c": 8.567}, "sites": [["Sr", "4c", 0.0151, 0.25, 0.1834], ["Mg", "4c", 0.1413, 0.25, 0.5629], ["Ge", "4c", 0.2803, 0.25, 0.8914]], "relaxed_in": "r²SCAN", "starting_structure": "a calculated one from the Materials Project"}, "ground_state": {"method": "r²SCAN", "program": "dft", "energy_above_hull_meV_per_atom": 11, "band_gap_eV": 0.31, "magnetic_order": "none"}, "notes_on_the_results": {"notes": ["On 54 k-points, with the screening and the empty bands cut off at 100 eV, G₀W₀'s gap is an unconverged 0.45 eV. Extrapolating the mesh, from 32 and 54 points, changes that by +0.01 eV. Extrapolating the basis, by runs with harder PAW files and cutoffs of up to 260 eV on a coarser mesh, and by a remainder that is fitted to higher cutoffs in small cells, changes it by +0.09 eV. The numerical error is about ±0.06 eV, mostly from the basis.", "With the coupling, r²SCAN's least direct gap is 0.27 eV. Its bands are taken not to be inverted, since the states on the gap's two sides don't exchange their weights on the elements.", "The remaining notes are on the crystal's structure and ground state.", "The crystal lies 11 meV per atom above another structure of this formula, one built by analogy with a form of BaMgGe, in space group P4/nmm."]}, "run_times": {"this_property": ["G₀W₀@r²SCAN quasiparticle energies with their ground state, 2 runs (12 atoms): 34 s (32 k-points, 770 bands, 100 eV screening cutoff) and 72 s (2 k-points, 3,013 bands, 260 eV screening cutoff) on 16 vCPUs (AMD EPYC).", "G₀W₀@r²SCAN quasiparticle energies with their ground state (12 atoms, 54 k-points, 770 bands, 100 eV screening cutoff): 32 s on 60 vCPUs (Intel Xeon).", "G₀W₀@r²SCAN quasiparticle energies with their ground state, 3 runs (12 atoms, 2 k-points): from 15 s (770 bands, 100 eV screening cutoff) to 63 s (1,557 bands, 165 eV screening cutoff) on 4 vCPUs (AMD EPYC), summing to 1.8 min.", "r²SCAN single point with band energies, 2 runs (12 atoms): 15 s (54 k-points, bands at 9 k-points) and 17 s (72 k-points, bands at 20 k-points) on 4 vCPUs (AMD EPYC).", "r²SCAN+SOC single point with band energies, 2 runs (12 atoms, 54 k-points): 13 s (with a search for the band edges over many further k-points) and 13 s (bands at 9 k-points) on 16 vCPUs (AMD EPYC).", "r²SCAN single point with band energies (12 atoms, 72 k-points, bands at 1 k-point): 13 s on 4 vCPUs (Intel Xeon).", "Together these used 77 vCPU-minutes."]}}